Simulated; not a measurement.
{"formula": "CsLuW2O8", "space_group": "P2/c", "property": "band gap", "method": {"name": "HSE06, without phonons or spin–orbit coupling, but for the values that name the coupling", "program": "dft"}, "notes": ["The change that spin–orbit coupling makes to the gap is from HSE06 made self-consistent with it.", "Coordinates of k are in the reciprocal axes of the conventional cell."], "structure": {"cell": {"a": 9.58, "b": 5.103, "c": 7.36, "beta": 95.17}, "sites": [["Cs", "2e", 0, 0.0868, 0.25], ["Lu", "2f", 0.5, 0.0211, 0.25], ["W", "4g", 0.3121, 0.482, 0.4987], ["O", "4g", 0.145, 0.3913, 0.9573], ["O", "4g", 0.2959, 0.183, 0.6224], ["O", "4g", 0.3346, 0.3442, 0.2662], ["O", "4g", 0.4496, 0.2535, 0.9754]], "relaxed_in": "r²SCAN", "starting_structure": "a measured one from the Crystallography Open Database"}, "values": {"band_gap_eV": 4.95, "gap_type": "direct", "valence_top_at": "Γ", "conduction_bottom_at": "Γ", "least_direct_gap_eV": 4.95, "band_gap_with_spin_orbit_eV": 4.91, "least_direct_gap_with_spin_orbit_eV": 4.91}, "ground_state": {"method": "r²SCAN", "program": "dft", "energy_above_hull_meV_per_atom": 0, "band_gap_eV": 3.85, "band_gap_with_spin_orbit_eV": 3.8, "magnetic_order": "none"}, "notes_on_the_results": {"notes": ["The valence bands are as high at the zone-boundary point k = (0.5, 0, 0), to within 0.01 eV."], "on_the_method": {"known_error": "In our tests on 35 oxides of early transition metals to which it gave over 4 eV, HSE06's gap was always wider than the measured one, mostly an edge of absorption, by 1.0 eV on average."}}, "run_times": {"this_property": ["HSE06 single point with band energies, 2 runs (24 atoms): 21 s (12 k-points, bands at 1 k-point) and 33 s (18 k-points, bands at 6 k-points) on 16 vCPUs (AMD EPYC).", "HSE06+SOC single point with band energies (24 atoms, 12 k-points, bands at 1 k-point): 2.0 min on 32 vCPUs (AMD EPYC).", "Together these used 79 vCPU-minutes."]}}